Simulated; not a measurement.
{"formula": "Mn4GaAlC2", "space_group": "P-6m2", "property": "surface energy and work function", "of": {"face": "(1 0 -1 0)", "terminations": ["Ga (out of Mn2Ga), with 2 Mn (out of Mn2Al) at 0.83 Å and 2 C at 1.66 Å beneath it as cut", "Al (out of Mn2Al), with 2 Mn (out of Mn2Ga) at 0.83 Å and 2 C at 1.66 Å beneath it as cut"]}, "method": {"name": "r²SCAN on a slab", "program": "dft", "known_error": "In our r²SCAN tests on four faces of Fe and Ni, work functions were 0.25 to 1.0 eV too low, and Fe's mean surface energy matched measurement; other magnets' are untested."}, "notes": ["The slab was started in the crystal's magnetic order, and no other was tried at the face.", "The surface stress is rough: in our test on one face of a metal, it went from 0.8 to 1.9 N/m with the mesh and the thickness.", "The moments are sizes, for each element's outermost atoms, however deep those lie. Each is within a sphere whose radius is about 0.4 of its atom's shortest bond, so a change in that bond at the face changes the value by that alone.", "The cut isn't flat, but goes round some atoms.", "The cut breaks 33.0 Mn–Mn (2.73 to 2.87 Å), 11.0 Mn–C (1.98 Å), 5.5 Al–Al (2.87 Å), 5.5 Ga–Ga (2.87 Å), 5.5 Mn–Al (2.68 Å) and 5.5 Mn–Ga (2.65 Å) bonds per nm², for the two new faces together.", "The slab's two sides differ, so its energy and stress are their means, and any pair of numbers is in the order of the terminations.", "The slab is bare and stoichiometric. A learned potential (PET-OMat) chose its cut and starting positions, from which r²SCAN relaxed it, with its middle held. A reconstruction may have been missed, and no other thickness was tried.", "The remaining notes are on the crystal's structure and ground state.", "r²SCAN can give a metal moments that are too large, or that the real one lacks, and can choose the wrong order."], "structure": {"cell": {"a": 2.866, "c": 12.692}, "sites": [["Mn", "2g", 0, 0, 0.3338], ["Mn", "2h", "1/3", "2/3", 0.1632], ["Ga", "1a", 0, 0, 0], ["Al", "1d", "1/3", "2/3", 0.5], ["C", "2i", "2/3", "1/3", 0.2488]], "relaxed_in": "r²SCAN", "starting_structure": "a calculated one, made by putting other elements into a structure from the Materials Project or the Crystallography Open Database and relaxing it with the learned potential PET-OMat", "slab": {"atoms": 40, "thickness_A": 12.4, "surface_cell": {"a": 2.87, "b": 12.69, "gamma": 90.0}}}, "values": {"mean_surface_energy_J_per_m2": 1.58, "work_function_eV": [4.36, 4.43], "mean_tensile_surface_stress_averaged_over_directions_N_per_m": 1.3, "outer_atoms_move_out_from_slab_middle_A": [{"Ga": -0.05}, {"Al": -0.09}], "moment_within_spheres_of_topmost_atoms_μB": [{"Mn": 2.94}, {"Mn": 2.79}], "their_moment_within_spheres_in_the_crystal_μB": [{"Mn": 2.4}, {"Mn": 2.32}]}, "ground_state": {"method": "r²SCAN", "program": "dft", "energy_above_hull_meV_per_atom": 4, "magnetic_order": "antiferromagnetic"}, "run_times": {"this_property": ["The learned potential PET-OMat, first guess at the structure, which DFT may not use (8 atoms): 13 s on 4 vCPUs (AMD EPYC).", "The learned potential PET-OMat, screening and relaxations of candidate slabs, 3 runs (at most 96 atoms): from 28 s (1 face) to 3.8 min (13 faces) on 16 vCPUs, summing to 5.7 min.", "r²SCAN relaxation in a fixed cell, 3 runs (spin-polarised, cell with vacuum, 5 steps): from 17 s (8 atoms, 169 k-points) to 4.2 min (40 atoms, 39 k-points) on 16 vCPUs (Intel Xeon), summing to 7.2 min.", "r²SCAN single point, 5 runs (spin-polarised): from 24 s (8 atoms, 2,166 k-points) to 2.7 min (40 atoms, 95 k-points, cell with vacuum) on 16 vCPUs, summing to 9.3 min.", "r²SCAN single point (8 atoms, 361 k-points, spin-polarised, cell with vacuum): 22 s on 4 vCPUs (Intel Xeon).", "Together these used 5.9 vCPU-hours.", "These runs were for 3 cuts of its faces together."]}}